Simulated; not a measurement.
{"material": "AuCu₃ on InGaAs₂(001)", "family": "metallic compounds on III–V and II–VI semiconductors", "design": {"semiconductor": "InGaAs2", "face": "(001)", "contact": "AuCu3"}, "name": "AuCu₃ on InGaAs₂(001)", "semiconductor": "InGaAs2", "semiconductor_face": "(001)", "contact": "AuCu3", "contact_structure": "relaxed from COD 9013496", "contact_space_group": "Pm-3m", "spin": "none, so any magnetic order is left out", "terminating_element": null, "segregated_element": null, "method": "Periodic cells of alternating semiconductor and contact, each with two interfaces and its own orientation of the contact, which takes the strain. The learned potential PET-MAD chose each cell's endings and arrangement. Our DFT code then relaxed all but the semiconductor's middle in r²SCAN (with that build's own PAW datasets, at 480 eV). That build's own runs of the bulk crystals set its energies and levels against tables of the crystals' lattices, energies of formation and HSE06 band edges. Those tables and the comparison with measurements were made beforehand, with older builds of our DFT code. A barrier joins r²SCAN's Fermi level to the bulk's HSE06 band edges through the electrostatic potential in that middle, with spin–orbit coupling in the valence edge. It and the interface energy are means of the cell's two interfaces. The interface energy is against the bulk semiconductor and the strained contact, whose strain energy is the learned potential's, at the chemical potentials given, which are in the middle of any range that is left free, and against the pure element for any added atoms. That with no reservoir has each cell at the potentials that favour it least, of those that the two crystals allow with the difference between the two mixed elements held as given. A relaxation has settled once its forces are under 0.12 eV/Å and the next step promises under 0.03 eV, or once they are under 0.35 eV/Å and two steps have gained under 0.03 eV.", "check_against_measurements": {"summary": "This method failed its comparison with measurements on such contacts. Against 47 published barriers of cleanly laid contacts on III–V crystals, nearly all pure metals and two on an antimony-covered face, it was 0.30 eV off (root mean square), and 0.19 eV too low on average. The difference between two contacts on one crystal was 0.22 eV off, which is worse than the 0.17 eV of predicting none, though the difference between two semiconductors under one metal did beat that. These compounds, the ordered alloys and interface energies are unchecked. So these values are this method's, and aren't known to be a real contact's.", "properties": {}}, "notes": ["with one cell, the barrier is that of the arrangement found, and another search could give a different one", "arsenic's chemical potential is against its layers as r²SCAN relaxed them, which lie much further apart than in grey arsenic", "every interface is clean and at 0 K; the search lets the outer 3 to 4 Å of each crystal mix, which for a reactive metal can take up most or all of the contact, as that may be only 11 Å thick", "the search is short and can miss the lowest arrangement, and the barriers have no image lowering or band bending", "the k-mesh is shifted to leave out the zone's centre, so states at a band's very edge aren't sampled; a negative barrier means that the Fermi level lies in the band, and its size is rough", "VASP supplied the band edges' small steps from the k-mesh to the true extrema, and the spin–orbit shift", "the two mixed elements' chemical potentials differ as the energies of formation of InAs and GaAs do, or as nearly as the contact allows", "InGaAs₂ is an ordered crystal, which stands for the alloy with equal parts"], "caution": "Some of these results are doubtful; see the notes after them.", "electron_barrier_eV": 0.09, "hole_barrier_eV": 0.43, "hse06_band_gap_eV": 0.52, "interface_energy_J_per_m2": 0.83, "interface_energy_with_no_reservoir_J_per_m2": 1.06, "values_are": "means over the cells", "cells_without_a_result": 0, "barrier_standard_error_eV": 0.14, "barrier_standard_error_is": "from the 0.14 eV by which such a contact's cells usually scatter", "chemical_potentials_against_the_elements_eV": {"In": -0.36, "Ga": -0.49, "As": -0.36, "Au": -0.08, "Cu": -0.03}, "cells": [{"contact_face": "(100)", "contact_strains_percent": [-0.5, -0.5], "area_angstrom2": 69.0, "formula": "As32Au23Cu49Ga16In20", "electron_barrier_eV": 0.09, "hole_barrier_eV": 0.43, "interface_energy_J_per_m2": 0.83, "rough_electron_barriers_at_the_semiconductors_upper_and_lower_faces_from_the_field_in_its_middle_eV": [0.17, 0.0], "k_mesh": [4, 4, 1], "largest_force_eV_per_angstrom": 0.084, "relaxation_settled": true, "thickest_mixed_layer_angstrom": 0.0, "contact_atoms": 72, "contact_atoms_over_3.6_angstrom_from_the_semiconductors": 50, "structure_from_the_learned_potential": {"lattice_angstrom": [[8.308, -0.0, 0.0], [-0.0, 8.308, 0.0], [1.531, 2.298, 39.682]], "species": ["Cu", "Cu", "Cu", "Cu", "Cu", "Cu", "Cu", "Cu", "Cu", "Cu", "Cu", "Cu", "Cu", "Cu", "Au", "Au", "Au", "Cu", "Au", "Au", "Au", "Au", "In", "In", "In", "In", "As", "As", "As", "As", "Ga", "Ga", "Ga", "Ga", "As", "As", "As", "As", "In", "In", "In", "In", "As", "As", "As", "As", "Ga", "Ga", "Ga", "Ga", "As", "As", "As", "As", "In", "In", "In", "In", "As", "As", "As", "As", "Ga", "Ga", "Ga", "Ga", "As", "As", "As", "As", "In", "In", "In", "In", "As", "As", "As", "As", "Ga", "Ga", "Ga", "Ga", "As", "As", "As", "As", "In", "In", "In", "In", "Au", "Au", "Au", "Au", "Cu", "Au", "Au", "Cu", "Cu", "Cu", "Cu", "Cu", "Cu", "Cu", "Cu", "Cu", "Cu", "Cu", "Cu", "Cu", "Cu", "Au", "Cu", "Au", "Cu", "Au", "Cu", "Au", "Cu", "Au", "Cu", "Cu", "Cu", "Cu", "Cu", "Cu", "Cu", "Cu", "Cu", "Cu", "Cu", "Au", "Cu", "Au", "Cu", "Au", "Cu", "Au", "Cu", "Au"], "cartesian_positions_angstrom": [[2.659, 4.117, -14.562], [6.801, 8.286, -14.573], [1.006, 7.481, -14.558], [1.822, 1.626, -14.553], [3.492, 6.638, -14.546], [0.11, 4.944, -14.518], [4.274, 0.787, -14.532], [7.62, 2.536, -14.522], [5.97, 5.761, -14.522], [5.122, 3.312, -14.521], [1.82, 5.772, -12.883], [0.177, 0.869, -12.835], [5.155, 7.405, -12.796], [3.445, 2.443, -12.769], [5.971, 1.656, -12.687], [7.684, 6.647, -12.644], [0.985, 3.352, -12.576], [6.772, 4.17, -12.57], [4.258, 4.939, -12.577], [2.576, 8.254, -12.504], [4.552, 0.29, -10.603], [7.429, 0.207, -10.559], [2.101, 2.059, -10.409], [2.075, 6.301, -10.393], [6.147, 5.874, -10.371], [6.233, 2.85, -10.174], [4.115, 6.25, -8.69], [8.293, 6.225, -8.735], [0.058, 2.021, -8.707], [4.132, 2.18, -8.638], [0.004, -0.043, -7.282], [8.319, 4.174, -7.318], [4.182, 0.034, -7.3], [4.121, 4.239, -7.231], [6.243, 8.309, -5.932], [6.24, 4.153, -5.94], [2.095, -0.001, -5.936], [2.049, 4.153, -5.91], [6.231, 6.231, -4.323], [6.231, 2.077, -4.323], [2.077, 6.231, -4.323], [2.077, 2.077, -4.323], [-0.0, 6.231, -2.726], [8.308, 2.077, -2.726], [4.154, 6.231, -2.726], [4.154, 2.077, -2.726], [0.0, 0.0, -1.363], [8.308, 4.154, -1.363], [4.154, -0.0, -1.363], [4.154, 4.154, -1.363], [6.231, 8.308, 0.0], [6.231, 4.154, 0.0], [2.077, -0.0, 0.0], [2.077, 4.154, 0.0], [6.231, 6.231, 1.597], [6.231, 2.077, 1.597], [2.077, 6.231, 1.597], [2.077, 2.077, 1.597], [-0.0, 6.231, 3.195], [8.308, 2.077, 3.195], [4.154, 6.231, 3.195], [4.154, 2.077, 3.195], [0.0, 0.0, 4.557], [8.308, 4.154, 4.557], [4.154, -0.0, 4.557], [4.154, 4.154, 4.557], [6.228, 8.298, 5.927], [6.23, 4.152, 5.923], [2.08, -0.008, 5.92], [2.08, 4.151, 5.93], [6.203, 2.074, 7.513], [2.095, 2.065, 7.516], [2.063, 6.233, 7.529], [6.244, 6.222, 7.534], [8.302, 2.058, 9.074], [4.152, 6.228, 9.12], [0.002, 6.227, 9.153], [4.151, 2.065, 9.153], [0.01, 4.093, 10.456], [8.297, 0.036, 10.487], [4.117, 4.169, 10.492], [4.19, 8.276, 10.512], [6.228, 4.123, 11.82], [2.084, 0.002, 11.854], [2.045, 4.126, 11.896], [6.255, 8.294, 11.927], [1.465, 6.253, 13.351], [6.711, 6.134, 13.431], [6.146, 2.124, 13.509], [2.2, 2.027, 13.512], [4.171, 2.139, 15.492], [5.03, 4.761, 15.528], [7.63, 3.848, 15.569], [0.822, 0.64, 15.61], [8.299, 6.433, 15.641], [5.8, 7.39, 15.704], [2.47, 5.59, 15.747], [3.275, 8.053, 15.82], [1.742, 3.078, 15.898], [6.697, 1.462, 15.951], [6.713, 5.597, 17.531], [5.824, 3.122, 17.575], [1.617, 7.273, 17.579], [7.534, 8.07, 17.584], [3.384, 3.899, 17.583], [2.538, 1.417, 17.598], [0.812, 4.763, 17.585], [4.171, 6.448, 17.596], [4.97, 0.642, 17.614], [0.049, 2.279, 17.63], [0.019, 6.424, 19.473], [5.847, 7.254, 19.462], [5.009, 4.778, 19.468], [2.509, 5.596, 19.453], [1.688, 3.109, 19.469], [7.488, 3.941, 19.48], [6.671, 1.445, 19.45], [4.18, 2.28, 19.496], [3.344, 8.083, 19.486], [0.859, 0.615, 19.497], [7.496, 8.098, 21.358], [6.663, 5.598, 21.363], [4.17, 6.43, 21.358], [3.336, 3.95, 21.361], [0.852, 4.768, 21.36], [0.017, 2.282, 21.371], [5.845, 3.107, 21.368], [5.014, 0.602, 21.356], [2.514, 1.444, 21.372], [1.688, 7.249, 21.365], [0.015, 6.432, 23.246], [5.843, 7.259, 23.242], [5.003, 4.767, 23.252], [2.51, 5.602, 23.258], [1.679, 3.115, 23.259], [7.495, 3.949, 23.261], [6.676, 1.441, 23.265], [4.181, 2.272, 23.23], [3.349, 8.086, 23.279], [0.859, 0.605, 23.25]]}, "structure_relaxed_in_r2scan": {"lattice_angstrom": [[8.308, 0.0, 0.0], [0.0, 8.308, 0.0], [1.558, 2.292, 39.841]], "species": ["Cu", "Cu", "Cu", "Cu", "Cu", "Cu", "Cu", "Cu", "Cu", "Cu", "Cu", "Cu", "Cu", "Cu", "Au", "Au", "Au", "Cu", "Au", "Au", "Au", "Au", "In", "In", "In", "In", "As", "As", "As", "As", "Ga", "Ga", "Ga", "Ga", "As", "As", "As", "As", "In", "In", "In", "In", "As", "As", "As", "As", "Ga", "Ga", "Ga", "Ga", "As", "As", "As", "As", "In", "In", "In", "In", "As", "As", "As", "As", "Ga", "Ga", "Ga", "Ga", "As", "As", "As", "As", "In", "In", "In", "In", "As", "As", "As", "As", "Ga", "Ga", "Ga", "Ga", "As", "As", "As", "As", "In", "In", "In", "In", "Au", "Au", "Au", "Au", "Cu", "Au", "Au", "Cu", "Cu", "Cu", "Cu", "Cu", "Cu", "Cu", "Cu", "Cu", "Cu", "Cu", "Cu", "Cu", "Cu", "Au", "Cu", "Au", "Cu", "Au", "Cu", "Au", "Cu", "Au", "Cu", "Cu", "Cu", "Cu", "Cu", "Cu", "Cu", "Cu", "Cu", "Cu", "Cu", "Au", "Cu", "Au", "Cu", "Au", "Cu", "Au", "Cu", "Au"], "cartesian_positions_angstrom": [[2.647, 4.116, -14.629], [6.769, 8.282, -14.653], [0.967, 7.473, -14.614], [1.801, 1.627, -14.603], [3.472, 6.634, -14.602], [0.093, 4.934, -14.579], [4.259, 0.776, -14.586], [7.602, 2.531, -14.585], [5.944, 5.762, -14.567], [5.092, 3.316, -14.59], [1.796, 5.752, -12.887], [0.13, 0.853, -12.853], [5.129, 7.408, -12.809], [3.431, 2.444, -12.782], [5.948, 1.661, -12.748], [7.654, 6.623, -12.688], [0.966, 3.336, -12.611], [6.763, 4.154, -12.576], [4.246, 4.935, -12.601], [2.521, 8.246, -12.556], [4.454, 0.362, -10.666], [7.302, 0.164, -10.584], [2.069, 2.108, -10.41], [2.155, 6.324, -10.41], [6.185, 5.822, -10.382], [6.235, 2.821, -10.197], [4.173, 6.258, -8.673], [8.341, 6.211, -8.743], [0.046, 2.017, -8.683], [4.117, 2.189, -8.62], [0.022, -0.054, -7.287], [8.349, 4.162, -7.312], [4.186, 0.049, -7.292], [4.143, 4.242, -7.211], [6.252, 8.309, -5.924], [6.263, 4.155, -5.932], [2.101, -0.003, -5.923], [2.069, 4.158, -5.891], [6.231, 6.231, -4.323], [6.231, 2.077, -4.323], [2.077, 6.231, -4.323], [2.077, 2.077, -4.323], [0.0, 6.231, -2.726], [8.308, 2.077, -2.726], [4.154, 6.231, -2.726], [4.154, 2.077, -2.726], [0.0, 0.0, -1.363], [8.308, 4.154, -1.363], [4.154, 0.0, -1.363], [4.154, 4.154, -1.363], [6.231, 8.308, 0.0], [6.231, 4.154, 0.0], [2.077, 0.0, 0.0], [2.077, 4.154, 0.0], [6.231, 6.231, 1.597], [6.231, 2.077, 1.597], [2.077, 6.231, 1.597], [2.077, 2.077, 1.597], [0.0, 6.231, 3.195], [8.308, 2.077, 3.195], [4.154, 6.231, 3.195], [4.154, 2.077, 3.195], [0.0, 0.0, 4.557], [8.308, 4.154, 4.557], [4.154, 0.0, 4.557], [4.154, 4.154, 4.557], [6.227, 8.296, 5.919], [6.228, 4.154, 5.914], [2.078, -0.006, 5.912], [2.079, 4.156, 5.921], [6.198, 2.074, 7.502], [2.097, 2.069, 7.507], [2.061, 6.236, 7.522], [6.244, 6.219, 7.528], [8.298, 2.064, 9.045], [4.15, 6.225, 9.1], [0.0, 6.227, 9.135], [4.149, 2.068, 9.132], [0.01, 4.093, 10.44], [8.284, 0.044, 10.459], [4.107, 4.168, 10.48], [4.194, 8.277, 10.488], [6.224, 4.16, 11.785], [2.077, -0.008, 11.796], [2.041, 4.109, 11.869], [6.251, 8.315, 11.892], [1.51, 6.255, 13.347], [6.695, 6.161, 13.43], [6.142, 2.16, 13.481], [2.221, 1.993, 13.492], [4.178, 2.13, 15.497], [5.035, 4.764, 15.507], [7.636, 3.858, 15.549], [0.832, 0.645, 15.612], [8.306, 6.441, 15.616], [5.798, 7.389, 15.706], [2.473, 5.594, 15.745], [3.284, 8.043, 15.758], [1.746, 3.088, 15.852], [6.713, 1.458, 15.899], [6.721, 5.595, 17.535], [5.829, 3.126, 17.566], [1.626, 7.277, 17.581], [7.533, 8.075, 17.589], [3.381, 3.906, 17.585], [2.542, 1.42, 17.592], [0.818, 4.754, 17.588], [4.169, 6.444, 17.605], [4.98, 0.64, 17.613], [0.048, 2.286, 17.631], [0.021, 6.426, 19.474], [5.849, 7.257, 19.491], [5.017, 4.776, 19.475], [2.51, 5.593, 19.483], [1.685, 3.112, 19.486], [7.484, 3.936, 19.508], [6.676, 1.438, 19.453], [4.182, 2.28, 19.512], [3.341, 8.081, 19.489], [0.863, 0.615, 19.521], [7.509, 8.092, 21.397], [6.667, 5.605, 21.405], [4.179, 6.421, 21.404], [3.347, 3.949, 21.4], [0.845, 4.772, 21.395], [0.02, 2.274, 21.422], [5.843, 3.094, 21.413], [5.005, 0.602, 21.389], [2.516, 1.452, 21.413], [1.696, 7.242, 21.405], [0.02, 6.429, 23.328], [5.849, 7.264, 23.302], [5.011, 4.762, 23.325], [2.512, 5.594, 23.326], [1.679, 3.114, 23.311], [7.493, 3.943, 23.317], [6.676, 1.432, 23.319], [4.179, 2.266, 23.309], [3.348, 8.081, 23.354], [0.866, 0.595, 23.316]]}}], "notes_on_the_results": {"notes": ["at electron barriers under 0.17 eV the Fermi level is inside r²SCAN's own conduction band, whose electrons may hold the barrier up", "the search could add or remove atoms at the chemical potentials given, as if from a reservoir, and the interface energy includes what that gained; had the two crystals been their only source, with pure elements left over or the alloy's proportions shifted, the same cells would give 1.06 J/m², or less if those elements reacted in turn", "along (001) this ordered alloy is a stack of pure planes, and the search tried only three of each face's four endings, so which parent compound's layer meets the contact, and a surplus of up to a plane, may come from that limit or from only a slight preference", "the calculated gap is 0.2 to 0.4 eV narrower than the measured one"]}, "run_times": ["structure search with the learned potential PET-MAD (140 atoms): 1,139 s on 16 vCPUs (AMD EPYC).", "r²SCAN relaxation of a contact's cell in our DFT code (140 atoms): 207 s on 16 vCPUs (Intel Xeon).", "r²SCAN single point of a contact's cell in our DFT code (140 atoms): 140 s on 32 vCPUs (AMD EPYC).", "r²SCAN single point of the bulk semiconductor in our DFT code (4 atoms): 7 s on 16 vCPUs (Intel Xeon).", "r²SCAN single points of the bulk references in our DFT code, 7 runs (1 to 4 atoms): 3 to 9 s each on 8 vCPUs (AMD EPYC, Intel Xeon)."]}